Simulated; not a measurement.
{"formula": "CaCuScTe2Se", "space_group": "Cmcm", "property": "orbital make-up of the electronic states", "method": {"name": "r²SCAN, with Löwdin's projections of the states", "program": "our DFT code", "known_error": "In our tests on 61 crystals, our DFT code and VASP agreed within 0.05 eV on a centre and 1 point on a share nine times in ten, but another choice of orbitals often changes a share by 10 to 60% of itself, and typically moves a centre by 0.1 eV, or by 0.3 for an early metal's d and 0.7 for a metal's p."}, "notes": ["Our DFT code projects the states on free atoms' orbitals, made orthogonal by Löwdin's method, and our own script averages over energy, so counts and shares are approximate.", "A shell's centre is the mean energy of the middle 80% of its filled states, over all its element's atoms, and its marks are the means around their 10% and 90% points. Its count includes its share of the bonds, so a formally empty shell has one too.", "Energies are from the valence-band top, and states are counted down to −12 eV, or −17 for Sc 3d, Te 5s, Te 5p and Se 4p. A shell may have gaps between its marks, so its centre is a mean and needn't be a level. Weight in a distant band can pull a mark far out, and the centre too.", "The shares of the highest filled and the lowest empty state are means over any states that are degenerate with them. Those within 0.3 eV can differ, since a flatter band nearby can outweigh that state.", "The rest of the states lies in shells that aren't named, such as most elements' outer s, or in no orbital, as between the atoms. Most metals' empty p shells aren't projected on, so their neighbours' counts and shares take in part of that weight.", "The empty d shell of Ca is projected on for the shares, and not for the counts.", "The d shells of Ca and Sc are wide enough to take in part of the neighbours' states, so their weight in the filled states can be too high.", "These states are calculated without spin–orbit coupling, which would split Se 4p and Te 5p.", "The remaining notes are on the crystal's structure and ground state.", "r²SCAN puts Cu's and Ag's filled d levels too high, so such a compound's gap is typically 0.6 to 1.1 eV too narrow, and can close.", "With spin–orbit coupling a gap in r²SCAN is usually too narrow, so it needn't be nearer the real one than the gap without."], "structure": {"cell": {"a": 4.108, "b": 13.896, "c": 10.37}, "sites": [["Ca", "4c", 0, 0.2659, 0.25], ["Cu", "4c", 0, 0.5212, 0.25], ["Sc", "4a", 0, 0, 0], ["Te", "8f", 0, 0.357, 0.5606], ["Se", "4c", 0, 0.9244, 0.25]], "relaxed_in": "r²SCAN", "starting_structure": "a calculated one from the Open Quantum Materials Database"}, "values": {"filled_shells": {"Cu 3d": {"electrons_per_atom": 9.8, "centre_eV": -2.46, "lower_mark_eV": -3.8, "upper_mark_eV": -1.2}, "Sc 3d": {"electrons_per_atom": 1.7, "centre_eV": -2.77, "lower_mark_eV": null, "upper_mark_eV": -1.0}, "Te 5s": {"electrons_per_atom": 1.8, "centre_eV": -11.27, "lower_mark_eV": -11.7, "upper_mark_eV": -9.1}, "Te 5p": {"electrons_per_atom": 4.9, "centre_eV": -2.77, "lower_mark_eV": -4.7, "upper_mark_eV": -1.0}, "Se 4p": {"electrons_per_atom": 5.0, "centre_eV": -3.69, "lower_mark_eV": -5.2, "upper_mark_eV": -1.2}}, "shares_within_0.3_eV_of_the_valence_band_top_percent": {"Te 5p": 51, "Cu 3d": 21, "Se 4p": 21, "Sc 3d": 4, "Ca 3d": 1, "the rest": 2}, "shares_within_0.3_eV_of_the_conduction_band_bottom_percent": {"Sc 3d": 70, "Ca 3d": 12, "Te 5p": 5, "Cu 3d": 3, "Se 4p": 2, "the rest": 8}, "shares_of_the_highest_filled_state_percent": {"Te 5p": 52, "Se 4p": 25, "Cu 3d": 22, "the rest": 1}, "shares_of_the_lowest_empty_state_percent": {"Sc 3d": 67, "Ca 3d": 15, "Cu 3d": 4, "Se 4p": 3, "Te 5p": 2, "the rest": 9}}, "ground_state": {"method": "r²SCAN", "program": "our DFT code", "energy_above_hull_meV_per_atom": 53, "magnetic_order": "none"}, "notes_on_the_results": {"notes": ["Part of Sc 3d lies far down, among the s bands, which pull its lower mark down to −7.6 eV, so that isn't given as a value."]}, "run_times": {"this_property": ["Our DFT code, r²SCAN single point with density of states, 2 runs (12 atoms, 192 k-points, 1,176-point k-mesh for the density of states): 54 to 64 s each on 16 vCPUs (AMD EPYC).", "Of these, the runs added for the analysis of the shells (methods run: r²SCAN) used 17 vCPU-minutes.", "Of these, the runs added for the analysis of the band edges (methods run: r²SCAN) used 14 vCPU-minutes.", "A calculation may also rest on runs that weren't added for it."]}}